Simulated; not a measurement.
{"formula": "EuMn7O12", "space_group": "Im-3", "property": "relaxed structure and formation energy", "method": {"name": "r²SCAN+U (U = 1.7 eV on Mn)", "program": "dft", "known_error": "On oxides and halides with a U in our tests, it missed measured formation enthalpies by 0.03 eV per atom and volumes by 1% on average. Its competing phases and elements may have used any of our builds. Put on one zero, their energies agreed within 0.13 meV per atom in nine of ten, but about one magnetic run in fifty ended in another state."}, "notes": ["A learned potential took the relaxation's first steps, and DFT finished it. No distortion of lower symmetry was looked for, except any that an order of spins or orbitals brings, so the crystal may be unstable against one.", "The hull is built from a list of measured and predicted phases of these elements, in the same method. Most of those were relaxed by a learned potential and then loosely by DFT, which in a few left the potential's cell as it was.", "The energies of the metals with a U, and of O₂, F₂ and Cl₂, each have a shift that is fitted to measured formation enthalpies.", "The states at the Fermi level are averaged over about 0.1 eV.", "A label such as Mn1 counts that element's sites, in the structure's order.", "The formation energy is relative to distorted bcc Eu (antiferromagnetic in r²SCAN), Mn's fitted energy and O₂'s fitted energy.", "r²SCAN puts Eu's filled 4f levels too high, which narrows the gap of a compound of divalent Eu or closes it, and its volume can be 5% too small. It also binds trivalent Eu too weakly, by about 0.6 eV for each Eu atom beyond its usual error, in our test against measurement.", "r²SCAN+U can choose the wrong magnetic order, or give one to a crystal that really has none."], "caution": "Some of these results are doubtful; see the notes after them.", "values": {"formation_energy_eV_per_atom": -2.195, "energy_above_hull_meV_per_atom": 6, "band_gap_eV": 0.0, "states_at_fermi_level_per_eV_per_atom": 0.36, "unenhanced_sommerfeld_coefficient_mJ_per_K2_per_mol_of_atoms": 0.85, "density_g_per_cm3": 5.87, "volume_Å3_per_atom": 10.31, "magnetic_order": "ferromagnetic", "kind_of_order_is_decided_in_this_method": false, "net_moment_μB_per_formula_unit": 34.0, "dimensions_of_bonding": 3, "is_polar": false, "nearest_neighbours_Å": {"Mn–O": 1.94, "Eu–O": 2.65}, "neighbours": {"Eu": "12 O at 2.65 Å [EuO₁₂ icosahedron]", "Mn1": "8 O (4 at 1.94 and 4 at 2.80 Å) [MnO₄ square, angles 85 to 95°; 4 more O at 3.33 Å]", "Mn2": "6 O at 1.99 Å [MnO₆ octahedron]", "O": "4 Mn (1 at 1.94, 2 at 1.99 and 1 at 2.80 Å) and 1 Eu at 2.65 Å"}, "shortest_distances_of_other_pairs_Å": {"Eu–Mn": 3.22, "Mn–Mn": 3.22}, "lowest_mixture_of_other_formulas": [{"formula": "EuMn2O5", "space_group": "Pbam", "share_of_atoms": 0.4, "formation_energy_eV_per_atom": -2.438, "structure_is_from": "the Materials Project"}, {"formula": "Mn3O4", "space_group": "I4_1/amd", "share_of_atoms": 0.35, "formation_energy_eV_per_atom": -2.061}, {"formula": "Mn2O3", "space_group": "Pbca", "share_of_atoms": 0.25, "formation_energy_eV_per_atom": -2.018, "structure_is_from": "the Materials Project"}], "energy_above_that_mixture_meV_per_atom": 6}, "structure": {"cell": {"a": 7.443}, "sites": [["Eu", "2a", 0, 0, 0], ["Mn", "6b", 0, 0.5, 0.5], ["Mn", "8c", 0.25, 0.25, 0.25], ["O", "24g", 0, 0.1767, 0.3087]], "relaxed_in": "r²SCAN+U (U = 1.7 eV on Mn)", "before_relaxation": {"source": "a calculated one from the Open Quantum Materials Database", "space_group": "Im-3", "cell": {"a": 7.409}, "sites": [["Eu", "2a", 0, 0, 0], ["Mn", "6b", 0, 0.5, 0.5], ["Mn", "8c", 0.25, 0.25, 0.25], ["O", "24g", 0, 0.1793, 0.3084]]}}, "notes_on_the_results": {"notes": ["Through its 12 O, Eu shares faces with 8 Mn, edges with 6 Mn, and corners with 12 Mn. Through its 8 O, Mn1 shares edges with 2 Eu and 12 Mn, and corners with 4 Eu. Through its 6 O, Mn2 shares faces with 2 Eu, edges with 6 Mn, and corners with 6 Mn (Mn–O–Mn 139°).", "No other structure of this formula was found to lie lower.", "The relaxed crystal is itself among the listed phases, one built by analogy with a form of SrMn₇O₁₂.", "Its Eu has a moment of about 6 μB, which marks it as trivalent, or nearly so. The real trivalent ion has no moment in its ground state, since its orbital moment, which is left out here, cancels its spin. r²SCAN+U also puts its one empty majority-spin 4f level at or just above the Fermi level, which closes any real gap or makes it far too narrow.", "The magnetic order is undecided, since the states that were compared may fill their orbitals differently.", "Occupations of the d shells' natural orbitals, out of 1 for each spin, with U = 1.7 eV on Mn: Mn1, majority 1.00, 0.99 × 2, 0.98, 0.56 and minority 0.24, 0.09, 0.08, 0.05 × 2; Mn2, majority 0.99 × 3, 0.73 × 2 and minority 0.19 × 2, 0.08, 0.06 × 2.", "The electrons with a U may settle in several states, and this is the lowest that a search found in this cell.", "The crystal comes out as a metal with its U, which suits insulators: a U favours moments, and an order of charges or orbitals that would open a gap can be missed."]}, "run_times": {"relaxation_and_ground_state": ["r²SCAN+U single point, 13 runs (20 atoms, spin-polarised): from 9 s (3×3×3 k-mesh, light settings) to 3.0 min (8×8×8 k-mesh) on 4 vCPUs, summing to 11 min.", "r²SCAN+U single point, 8 runs (spin-polarised): from 22 s (20 atoms, 5×5×5 k-mesh, light settings) to 12 min (40 atoms, 108 k-points, light settings) on 16 vCPUs (AMD EPYC), summing to 17 min.", "r²SCAN+U search for the lowest filling of the orbitals, 2 runs (20 atoms, 3×3×3 k-mesh, spin-polarised, light settings): 16 s to 11 min each on 4 vCPUs.", "r²SCAN+U single point, 17 runs (20 atoms, spin-polarised): from 8 s (3×3×3 k-mesh, light settings) to 5.0 min (5×5×5 k-mesh, light settings) on 4 vCPUs, summing to 12 min.", "r²SCAN+U single point, 12 runs (spin-polarised, light settings): from 11 s to 51 s (both of those: 20 atoms, 5×5×5 k-mesh) on 16 vCPUs (AMD EPYC), summing to 5.1 min.", "r²SCAN+U relaxation (20 atoms, 6×6×6 k-mesh, spin-polarised, 4 steps): 2.7 min on 4 vCPUs (Intel Xeon 6975P-C).", "r²SCAN+U relaxation, 9 runs (spin-polarised): from 19 s (20 atoms, 6×6×6 k-mesh, 5 steps) to 8.0 min (20 atoms, 6×6×6 k-mesh, 22 steps) on 16 vCPUs (AMD EPYC), summing to 22 min.", "r²SCAN+U single point with band energies (20 atoms, 8×8×8 k-mesh, bands at 177 k-points, spin-polarised): 2.6 min on 4 vCPUs (Intel Xeon 6975P-C).", "r²SCAN+U single point with band energies (20 atoms, 8×8×8 k-mesh, bands at 10 k-points, spin-polarised): 20 s on 16 vCPUs (AMD EPYC).", "Together these used 14 vCPU-hours."]}}